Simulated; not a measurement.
{"step": "Rh(acac)(cod)* → Rh(cod)* + acac*", "covered_by": "H*, 16 in the cell, or 10.2 a nm²", "abbreviations": {"acac": "acetylacetonate, C5H7O2", "cod": "1,5-cyclooctadiene, C8H12"}, "face": "Rh(111)", "about": "Part of a network of reactions for the thermal atomic layer deposition of Rh on itself. The slab was cut from the crystal at rev-vdW-DF2's lattice (a = 3.811 Å), and is 6.6 Å thick, with its lowest 50% of atoms held. In rev-vdW-DF2's tests of this slab with Cl, CO and an adatom, a finer k-mesh than the energies' moved an energy of adsorption by up to 0.01 eV (0.6%), a wider cell (where the site was the same) by 0.04 eV (2.1%), and more held layers by 0.06 eV (3.0%), where the percentages are of those energies' mean size. The clean slab has no moment in rev-vdW-DF2, but r²SCAN+rVV10 has a magnetic state that is 3 meV an atom lower, which isn't used.", "method": "Plane-wave PAW DFT in our DFT code. rev-vdW-DF2 made the structures and vibrations, from starts that learned potentials proposed, and r²SCAN+rVV10, optB88-vdW and RPBE are single points on those structures. optB88-vdW is close kin to rev-vdW-DF2, so their agreement shows little. RPBE has no dispersion, so it binds large fragments too weakly, to the slab and to each other. A star marks what is adsorbed. Energies are electronic, with no zero-point energy unless they say so. PET-MAD ran with D3 dispersion. The slab is Rh100, with its lowest 50 atoms held, in a cell of 1.57 nm² by 25 Å, with a dipole correction. Its k-mesh is 2×2 shifted for structures and 3×3 for energies, which are extrapolated from a Gaussian smearing of 0.2 eV. Each energy had a search for lower electronic states. rev-vdW-DF2's also tested for a magnet, and the other methods have spin only where it found one. In a bond or a structure the slab's atoms are marked (s) and the layer's (l), and z is from the slab's highest atom under the layer alone. Atoms count as bonded within 1.22 times the sum of their covalent radii plus 0.1 Å, and hollows of different stacking aren't told apart. Wavenumbers are with the slab held still, so by the reduced mass the stretch of a bond to one of its atoms is too low, by up to about half where that atom is much the lighter. The layer is held still too, so the stretch of a heavy atom's bond to one of its light atoms can be several times too low. The layer's copies are spectators, and whatever the equation names is added to them. Every structure has that same count, which stay whole on the slab but are arranged anew, and its energy is taken against the layer alone, as its own search arranged it, which needn't be the lowest way. What is added can squeeze the spectators into the rest of a small cell, which can cost more than on a wide face at this coverage. Only a metal atom that is added, bare or in a complex, may bond to spectators, and not if one of its ligands is their like. Any other bond to one counts as another species, and so as another step. Whether such a layer would form, or last at a process's temperature, isn't tested here. Each reactant and product is at its lowest found, in a cell of its own with the whole layer. But Rh(acac)(cod)* was sought by landing the free molecule, so a lower form may lie behind a barrier. A path may pass through such a form, and the values still count from the given one.", "the_layer_alone_in_rev-vdW-DF2": {"copies_by_their_bonds": {"H to 3 Rh": 16}}, "search": "The learned potential PET-MAD began 32 scans, tried tops in 144 further arrangements of the spectators, and refined the lowest. DFT tried 3 of its lowest paths, and a lower one may exist. Moves between sites, of the spectators too, are taken to be faster than the step.", "known_errors": ["Against 15 barriers of small molecules on Ru, Rh, Ir and NiAl, derived from measurements (three are those of functionals that match molecular beams, one of them RPBE), the mean absolute error was 0.41 eV (46% of the mean size) in rev-vdW-DF2, 0.50 (55%) in r²SCAN+rVV10, 0.35 (39%) in optB88-vdW and 0.16 (18%) in RPBE. On average rev-vdW-DF2 put the 7 from the gas 0.56 eV (77%) too low, the 5 splittings on the surface 0.29 eV (31%) too low and the 3 recombinations 0.28 eV (22%) too high. In rev-vdW-DF2, 29 differences between them of over 0.2 eV (0.87 on average) were 58% off, and 86% had the right sign. So rev-vdW-DF2 missed our pass mark (0.2 eV and 25%, with differences under 50% off and 85% right in sign). RPBE met it. Trends between faces are barely tested. No measured case had a halogen, a precursor or a large ligand, or was on Mo or a silicide.", "In all 26 whole reactions that were checked against tabulated enthalpies (of metal halides, carbonyls and RuO₄), all four methods put the way from the gaseous precursor to the film too far uphill, by a mean 1.6 to 1.9 eV a molecule (47% to 57% of the mean size). Their spread doesn't show this error, and how it's shared among the steps is unknown.", "That check is of clean faces. Among spectators only two values were checked, water's binding among O on Ru and CO's barrier to burning among O on Rh (with 0.44 of a layer, against the measured 0.5), and the mean absolute error was 0.18 eV (20% of the mean size) in rev-vdW-DF2, 0.33 (37%) in r²SCAN+rVV10, 0.18 (21%) in optB88-vdW and 0.27 (30%) in RPBE. These are too few for a pass.", "A lower arrangement may exist. A fragment that is no step's reactant has seldom had such a start.", "Of 161 random states and tops on covered faces, a search twice as long from another seed found one lower by over 0.1 eV for 29 (18%), by 1.12 eV at most, and only a higher one for 25. It found one for 1 of the 2 that had none.", "In 14 random cases with no spin in the narrower cells, VASP's r²SCAN+rVV10 gave the saddles' heights over their two ends within 0.008 eV of this program's on average (1.0% of their mean size), and 0.04 eV at worst."], "outcome": "The top is a saddle that was converged on DFT's forces, with a negative curvature along its mode. DFT relaxations from its two sides gave the structures before and after it. Those could stop at 0.05 eV/Å, so either may be a shelf and no true minimum. It's the highest point of a path of several stages, not all of which DFT followed. The reactants are still whole on both sides of this saddle, so it only changes how they're bound. A further search went on from there towards the products, and its top lies 0.01 eV lower in rev-vdW-DF2.", "top_above_the_reactants_eV": {"covered": {"rev-vdW-DF2": 0.37, "r²SCAN+rVV10": 0.43, "optB88-vdW": 0.39, "RPBE": 0.38, "range": "0.06 eV, 15% of their mean size (0.06 eV without RPBE)"}, "clean": {"rev-vdW-DF2": 0.35, "r²SCAN+rVV10": 0.48, "optB88-vdW": 0.36, "RPBE": 0.08}}, "top_above_the_free_molecule_eV": {"covered": {"rev-vdW-DF2": -1.97, "r²SCAN+rVV10": -2.58, "optB88-vdW": -2.03, "RPBE": 1.26, "range": "3.84 eV, 196% of their mean size (0.61 eV without RPBE)", "signs": "differ, but only by RPBE's"}, "clean": {"rev-vdW-DF2": -2.33, "r²SCAN+rVV10": -2.9, "optB88-vdW": -2.38, "RPBE": 0.59}}, "rise_of_the_top_from_the_clean_face_eV": {"rev-vdW-DF2": 0.36, "r²SCAN+rVV10": 0.31, "optB88-vdW": 0.35, "RPBE": 0.67, "range": "0.36 eV, 85% of their mean size (0.05 eV without RPBE)", "signs": "agree"}, "rates": {"about": "By transition-state theory, at kT/h over the highest in free energy of the top and the two sides, with no tunnelling, diffusion or count of equivalent paths. Where two fragments meet, a constant is per site, and is to be multiplied by both coverages. The adsorbate's atoms vibrate harmonically on a rigid slab, with imaginary modes and those under 50 cm⁻¹ raised to that, which understates the entropy of what is loosely bound. They leave out the layer's own vibrations and the entropy of its arrangements. The products apart have no energy here, so no rise to them is counted.", "°C": [200, 300, 400], "forward": {"rev-vdW-DF2_zero_point_change_to_the_top_eV": -0.05, "rev-vdW-DF2_prefactor_over_the_top_at_300_°C_per_s": "1.6e+13", "log10_rate_constant_per_s": {"rev-vdW-DF2": [9.7, 10.3, 10.8], "r²SCAN+rVV10": [9.0, 9.8, 10.3], "optB88-vdW": [9.4, 10.1, 10.6], "RPBE": [9.6, 10.3, 10.8], "range": [0.7, 0.5, 0.5], "range_without_RPBE": [0.7, 0.5, 0.5]}}, "from_the_gas": {"about": "Of an ideal gas that is trapped at every collision, and then either leaves or takes this step, on 15 sites a nm². It assumes a free way to where the path begins, which may be a ready hole in the layer, so the real chance may be orders of magnitude lower.", "collisions_per_site_and_s_at_10_Pa": [4600.0, 4200.0, 3800.0], "log10_chance_per_collision_if_the_way_in_is_free": {"rev-vdW-DF2": [0.0, 0.0, 0.0], "r²SCAN+rVV10": [0.0, 0.0, 0.0], "optB88-vdW": [0.0, 0.0, 0.0], "RPBE": [-20.5, -18.1, -16.4], "range": [20.5, 18.1, 16.4], "range_without_RPBE": [0.0, 0.0, 0.0]}}}, "in_rev-vdW-DF2": {"apart": {"Rh(acac)(cod)*": "Rh to 2 Rh; C to 1 Rh (×3); O to 1 Rh (×2)"}, "along_the_path": {"before": {"eV_against_the_top_on_the_structures_mesh": -0.38, "parting_Rh1–O15_Å": 2.11, "bonded": "Rh to 2 Rh; C to 1 Rh (×3); O to 1 Rh (×2)"}, "top": {"eV_against_the_top_on_the_structures_mesh": 0.0, "parting_Rh1–O15_Å": 2.32, "bonded": "Rh to 3 Rh; C to 1 Rh (×3); O to 1 Rh (×2)"}, "after": {"eV_against_the_top_on_the_structures_mesh": -0.03, "parting_Rh1–O15_Å": 2.33, "bonded": "Rh to 3 Rh; C to 1 Rh (×3); O to 1 Rh (×2)"}}, "at_the_top": {"bonds_to_the_slab_Å": {"Rh1–Rh(s)": [2.66, 2.84, 2.87], "C6–Rh(s)": [2.25], "O7–Rh(s)": [2.08], "C8–Rh(s)": [2.18], "C10–Rh(s)": [2.19], "O15–Rh(s)": [2.13]}, "own_bonds_Å": {"C2–C6": 1.51, "C6–O7": 1.34, "C6–C8": 1.45, "C8–C10": 1.47, "C10–C11": 1.51, "Rh1–O15": 2.32, "C10–O15": 1.36, "Rh1–C16": 2.16, "Rh1–C18": 2.14, "C16–C18": 1.42, "C18–C20": 1.51, "C20–C23": 1.53, "Rh1–C26": 2.13, "C23–C26": 1.52, "Rh1–C28": 2.1, "C26–C28": 1.42, "C28–C30": 1.51, "C16–C33": 1.52, "C30–C33": 1.54}, "bader_charge_e": -0.27, "bader_charges_e": {"Rh1": 0.48, "C2": 0.02, "C6": 0.58, "O7": -1.03, "C8": -0.1, "C10": 0.52, "C11": 0.03, "O15": -1.01, "C16": -0.09, "C18": -0.06, "C20": 0.05, "C23": 0.05, "C26": -0.08, "C28": -0.07, "C30": 0.05, "C33": 0.05}, "work_function_eV": {"the_layer_alone": 5.46, "with_it": 4.21}, "wavenumbers_cm-1": "58i 49 53 62 87 92 99 116 157 164 171 178 205 215 228 237 258 265 267 289 319 322 342 367 371 421 436 459 469 481 495 534 560 616 662 672 767 773 806 810 817 837 848 858 879 885 934 939 962 968 977 982 991 993 997 1053 1073 1085 1136 1153 1155 1162 1192 1211 1213 1222 1258 1278 1284 1312 1319 1335 1339 1341 1347 1386 1401 1407 1414 1416 1417 1425 1435 1436 1448 1462 2852 2893 2899 2899 2905 2940 2949 2954 2956 2964 2976 2991 2995 3007 3019 3028 3033 3038 3048", "to_the_nearest_spectators_Å": ["H22–H(l) 2.36", "H27–H(l) 2.39", "H4–H(l) 2.43"], "structure_Å": "Rh1 0.00 0.00 2.25; C2 -2.11 4.36 2.90; H3 -1.88 4.14 3.96; H4 -1.35 5.07 2.54; H5 -3.10 4.84 2.85; C6 -2.06 3.06 2.13; O7 -0.82 2.59 1.96; C8 -3.25 2.26 2.09; H9 -4.13 2.76 2.52; C10 -3.39 0.79 2.08; C11 -4.28 0.20 3.15; H12 -3.77 0.30 4.13; H13 -4.46 -0.86 2.95; H14 -5.25 0.72 3.20; O15 -2.28 0.04 1.85; C16 0.05 0.92 4.21; H17 -0.76 1.66 4.19; C18 1.22 1.25 3.49; H19 1.23 2.22 2.98; C20 2.58 0.65 3.74; H21 3.03 1.09 4.65; H22 3.24 0.95 2.90; C23 2.54 -0.88 3.80; H24 3.50 -1.29 3.43; H25 2.43 -1.24 4.84; C26 1.42 -1.44 2.95; H27 1.76 -2.06 2.10; C28 0.11 -1.75 3.41; H29 -0.42 -2.55 2.86; C30 -0.42 -1.48 4.80; H31 -1.52 -1.54 4.75; H32 -0.10 -2.29 5.48; C33 0.00 -0.10 5.33; H34 0.97 -0.16 5.83; H35 -0.73 0.23 6.09; Rh(s) -0.20 -1.67 -0.04; Rh(s) -1.56 0.60 -0.08; Rh(s) 1.15 0.61 -0.07; Rh(s) -2.94 3.00 0.06; Rh(s) -0.26 2.94 -0.02; Rh(s) -4.24 0.67 0.06; H(l) 3.77 2.18 0.95; H(l) 3.80 -2.47 0.94; H(l) -1.60 6.87 0.94"}}, "notes": ["On the clean face, the Rh–O distance is already 2.63 Å in the minimum before the saddle, which is past what counts as a bond.", "In RPBE the reactant lies above the free molecule at this structure, so barriers and rates from that state mean little there."], "doubts": ["The barrier to getting through the layer from the gas has no estimate here, and may be what limits this step."], "run_times": ["a search for a fragment's layers with the learned potential PET-MAD (137 atoms): 1,607 s on 16 vCPUs (AMD EPYC).", "anneals by molecular dynamics, and relaxations with a learned potential, and not DFT (116 atoms): 69 s on one shared H100.", "relaxations with a learned potential, and not DFT (116 atoms): 1 s on one shared H100.", "rev-vdW-DF2 relaxation of a slab in our DFT code, 4 runs (116 atoms): 57 to 90 s each on 16 vCPUs (AMD EPYC).", "rev-vdW-DF2 single point on a slab in our DFT code, with a search for lower electronic states, 4 runs (116 to 151 atoms): 55 to 1,808 s each on 16 vCPUs (AMD EPYC, Intel Xeon).", "a search for a fragment's poses with the learned potential PET-MAD (135 atoms): 2,110 s on 16 vCPUs (AMD EPYC).", "a search for a step's saddles with the learned potential PET-MAD, 3 runs (135 to 151 atoms): 2,506 to 4,387 s each on 16 vCPUs (AMD EPYC, Intel Xeon).", "a search for a fragment's poses among spectators with the learned potential PET-MAD (151 atoms): 1,781 s on 16 vCPUs (Intel Xeon).", "rev-vdW-DF2 search for a saddle and its ends in our DFT code, with the learned potential PET-MAD choosing the steps, 2 runs (151 atoms): 2,433 to 4,687 s each on 16 vCPUs (AMD EPYC, Intel Xeon).", "r²SCAN+rVV10 single point on a slab in our DFT code, with a search for lower electronic states, 2 runs (116 to 151 atoms): 367 to 770 s each on 16 vCPUs (AMD EPYC, Intel Xeon).", "optB88-vdW single point on a slab in our DFT code, with a search for lower electronic states, 2 runs (116 to 151 atoms): 78 to 120 s each on 16 vCPUs (AMD EPYC).", "RPBE single point on a slab in our DFT code, with a search for lower electronic states, 2 runs (116 to 151 atoms): 70 to 112 s each on 16 vCPUs (AMD EPYC).", "rev-vdW-DF2 force constants of an adsorbate by finite differences in our DFT code, 6 runs (151 atoms): 1,361 to 2,526 s each on 16 vCPUs (AMD EPYC, Intel Xeon)."]}